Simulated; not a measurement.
{"formula": "C18H24N2O4", "space_group": "P-1", "property": "spin–orbit splittings at the band edges", "method": {"name": "r²SCAN with spin–orbit coupling", "program": "dft", "known_error": "In our tests on 11 semiconductors with no atom heavier than tellurium, r²SCAN's split-off energies were typically 5% under the measured ones (in Carrier and Wei, arXiv:cond-mat/0403409), while its gaps are usually too narrow, and its spin splittings have had only one test against measurement (Sakano et al., arXiv:1205.3005)."}, "notes": ["The bands, and so the gap, were made self-consistent with spin–orbit coupling, with no atom moved.", "The crystal has an inversion, which with time reversal keeps every level twofold, so no band's spins are split.", "Coordinates of k are in the reciprocal axes of the conventional cell.", "The remaining notes are on the crystal's structure and ground state.", "In a crystal of molecules, the gap in r²SCAN+rVV10 was typically 35 to 45% narrower than by G₀W₀ in our tests."], "structure": {"cell": {"a": 6.765, "b": 6.911, "c": 10.494, "alpha": 77.27, "beta": 72.81, "gamma": 60.89}, "sites": [["C", "2i", 0.0547, 0.4367, 0.1681], ["C", "2i", 0.0712, 0.056, 0.5035], ["C", "2i", 0.1653, 0.9738, 0.6298], ["C", "2i", 0.1909, 0.5519, 0.1714], ["C", "2i", 0.2258, 0.7052, 0.0676], ["C", "2i", 0.2856, 0.0938, 0.6522], ["C", "2i", 0.2886, 0.5087, 0.2805], ["C", "2i", 0.352, 0.8078, 0.0775], ["C", "2i", 0.412, 0.619, 0.2825], ["H", "2i", 0.0254, 0.606, 0.7307], ["H", "2i", 0.027, 0.9858, 0.719], ["H", "2i", 0.0351, 0.7633, 0.5003], ["H", "2i", 0.0807, 0.4603, 0.8876], ["H", "2i", 0.1553, 0.7469, 0.9794], ["H", "2i", 0.1691, 0.2816, 0.1201], ["H", "2i", 0.2158, 0.0243, 0.4158], ["H", "2i", 0.2659, 0.3934, 0.3653], ["H", "2i", 0.2899, 0.7973, 0.6295], ["H", "2i", 0.3792, 0.9279, 0.9977], ["H", "2i", 0.4312, 0.1081, 0.7832], ["H", "2i", 0.4867, 0.5938, 0.3669], ["O", "2i", 0.3174, 0.2411, 0.5746], ["O", "2i", 0.3531, 0.0218, 0.7675], ["N", "2i", 0.4435, 0.7673, 0.1833]], "relaxed_in": "r²SCAN+rVV10", "starting_structure": "a measured one from the Crystallography Open Database"}, "values": {"r²SCAN_gap_without_the_coupling_eV": 4.17, "r²SCAN_gap_with_the_coupling_eV": 4.17, "valence_top_at": "zone-boundary point k = (0, 0, 0.5)", "conduction_bottom_at": "zone-boundary point k = (0, 0.5, 0.5)", "valence_spin_splitting_meV": 0, "valence_spin_splitting_coefficient_α_eV_Å": 0, "conduction_spin_splitting_meV": 0, "conduction_spin_splitting_coefficient_α_eV_Å": 0}, "ground_state": {"method": "r²SCAN+rVV10", "program": "dft", "energy_above_hull_meV_per_atom": 131, "magnetic_order": "none"}, "notes_on_the_results": {"notes": ["Without the coupling, neither edge is a threefold level that lies clear of the other bands, so no split-off energy is given.", "The remaining notes are on the crystal's structure and ground state.", "Its volume ends 8% smaller than in the measured structure from which it began. The calculation leaves out thermal and zero-point expansion.", "The crystal's relaxation began in space group P1 with 48 atoms in the primitive cell, and ended within 0.03 Å of the higher symmetry of space group P-1."]}, "run_times": {"this_property": ["r²SCAN single point, 2 runs (48 atoms): 7 s (24 k-points) and 26 s (108 k-points) on 16 vCPUs (AMD EPYC).", "r²SCAN single point with band energies, 2 runs (48 atoms, 24 k-points): 19 s (bands at 60 k-points) and 36 s (bands at 105 k-points) on 16 vCPUs (AMD EPYC).", "r²SCAN+SOC single point with band energies (48 atoms, 24 k-points, with a search for the band edges over many further k-points): 28 s on 16 vCPUs (AMD EPYC).", "Together these used 31 vCPU-minutes."]}}